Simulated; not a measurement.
{"formula": "MgAl2Si2", "space_group": "P-3m1", "property": "band gap", "method": {"name": "HSE06, without phonons or spin–orbit coupling", "program": "dft", "known_error": "In our tests HSE06 closed several narrow gaps, of up to 0.3 eV, and an optical one of 0.75 eV. A zero can also be false where the real crystal has a lower symmetry."}, "values": {"band_gap_eV": 0.0}, "structure": {"cell": {"a": 4.065, "c": 6.668}, "sites": [["Mg", "1a", 0, 0, 0], ["Al", "2d", "1/3", "2/3", 0.3661], ["Si", "2d", "1/3", "2/3", 0.7543]], "relaxed_in": "r²SCAN", "starting_structure": "a calculated one from the Materials Project"}, "ground_state": {"method": "r²SCAN", "program": "dft", "energy_above_hull_meV_per_atom": 38, "band_gap_eV": 0.0, "magnetic_order": "none"}, "notes_on_the_results": {"notes": ["The valence and conduction bands overlap, by at least 0.48 eV."]}, "run_times": {"this_property": ["HSE06 single point with band energies (5 atoms, 196 k-points, bands at 6 k-points): 19 s on 16 vCPUs (AMD EPYC)."]}}